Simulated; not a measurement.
{"formula": "C16H18ClNO", "space_group": "P-1", "property": "spin–orbit splittings at the band edges", "method": {"name": "r²SCAN with spin–orbit coupling", "program": "dft", "known_error": "In our tests on 11 semiconductors with no atom heavier than tellurium, r²SCAN's split-off energies were typically 5% under the measured ones (in Carrier and Wei, arXiv:cond-mat/0403409), while its gaps are usually too narrow, and its spin splittings have had only one test against measurement (Sakano et al., arXiv:1205.3005)."}, "notes": ["The bands, and so the gap, were made self-consistent with spin–orbit coupling, with no atom moved.", "The crystal has an inversion, which with time reversal keeps every level twofold, so no band's spins are split.", "Coordinates of k are in the reciprocal axes of the conventional cell.", "The remaining notes are on the crystal's structure and ground state.", "In a crystal of molecules, the gap in r²SCAN+rVV10 was typically 35 to 45% narrower than by G₀W₀ in our tests."], "values": {"r²SCAN_gap_without_the_coupling_eV": 2.97, "r²SCAN_gap_with_the_coupling_eV": 2.97, "valence_top_at": "zone-boundary point k = (−0.5, 0.5, 0.5)", "conduction_bottom_at": "zone-boundary point k = (0.5, 0, −0.5)", "valence_spin_splitting_meV": 0, "valence_spin_splitting_coefficient_α_eV_Å": 0, "conduction_spin_splitting_meV": 0, "conduction_spin_splitting_coefficient_α_eV_Å": 0}, "structure": {"cell": {"a": 7.804, "b": 9.264, "c": 9.397, "alpha": 90.12, "beta": 104.21, "gamma": 94.89}, "sites": [["C", "2i", 0.0317, 0.2274, 0.3916], ["C", "2i", 0.0573, 0.1662, 0.1424], ["C", "2i", 0.0689, 0.612, 0.2928], ["C", "2i", 0.0739, 0.6616, 0.4339], ["C", "2i", 0.0759, 0.2728, 0.5419], ["C", "2i", 0.081, 0.3753, 0.8201], ["C", "2i", 0.1374, 0.7369, 0.6688], ["C", "2i", 0.1431, 0.873, 0.8947], ["C", "2i", 0.1437, 0.1583, 0.3075], ["C", "2i", 0.1763, 0.0027, 0.3535], ["C", "2i", 0.2239, 0.2572, 0.6577], ["C", "2i", 0.228, 0.3094, 0.7972], ["C", "2i", 0.2372, 0.7652, 0.8235], ["C", "2i", 0.347, 0.9532, 0.3353], ["C", "2i", 0.3744, 0.6119, 0.5939], ["C", "2i", 0.3874, 0.2968, 0.9222], ["H", "2i", 0.0818, 0.2772, 0.1084], ["H", "2i", 0.0679, 0.9247, 0.2952], ["H", "2i", 0.0824, 0.4156, 0.9288], ["H", "2i", 0.1209, 0.0967, 0.0804], ["H", "2i", 0.1729, 0.9821, 0.8572], ["H", "2i", 0.1968, 0.8744, 1.0138], ["H", "2i", 0.1788, -0.014, 0.4701], ["H", "2i", 0.2443, 0.6635, 0.8838], ["H", "2i", 0.274, 0.2202, 0.3295], ["H", "2i", 0.3343, 0.2015, 0.6401], ["H", "2i", 0.3732, 0.8088, 0.8291], ["H", "2i", 0.3507, 0.2836, 0.0267], ["H", "2i", 0.3621, 0.8364, 0.356], ["H", "2i", 0.36, 0.4973, 0.5634], ["H", "2i", 0.4343, 0.6239, 0.7112], ["H", "2i", 0.4628, 0.6706, 0.5357], ["H", "2i", 0.4813, 0.3933, 0.9333], ["H", "2i", 0.4584, 0.2043, 0.9045], ["O", "2i", 0.4659, 0.0295, 0.3039], ["N", "2i", 0.2028, 0.6696, 0.5642], ["Cl", "2i", 0.2513, 0.5419, 0.2494]], "relaxed_in": "r²SCAN+rVV10", "starting_structure": "a measured one from the Crystallography Open Database"}, "ground_state": {"method": "r²SCAN+rVV10", "program": "dft", "energy_above_hull_meV_per_atom": 181, "magnetic_order": "none"}, "notes_on_the_results": {"notes": ["Without the coupling, neither edge is a threefold level that lies clear of the other bands, so no split-off energy is given.", "The remaining notes are on the crystal's structure and ground state.", "Its volume ends 8% smaller than in the measured structure from which it began. The calculation leaves out thermal and zero-point expansion."]}, "run_times": {"this_property": ["r²SCAN single point, 2 runs (74 atoms): 12 s (3×3×3 k-mesh) and 36 s (60 k-points) on 16 vCPUs (Intel Xeon).", "r²SCAN single point with band energies, 3 runs (74 atoms, 3×3×3 k-mesh): from 19 s (bands at 15 k-points) to 39 s (bands at 46 k-points) on 16 vCPUs, summing to 90 s.", "r²SCAN+SOC single point with band energies (74 atoms, 3×3×3 k-mesh, with a search for the band edges over many further k-points): 40 s on 16 vCPUs (AMD EPYC).", "Together these used 47 vCPU-minutes."]}}